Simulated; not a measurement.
{"material": "amorphous Si₆₄H₁₈C₉O₉ at 1.943 g/cm³", "family": "covalent amorphous films", "design": {"base": "Si", "second": "H", "second_percent": 18, "third": "C", "third_percent": 9, "fourth": "O", "fourth_percent": 9, "packing": 84}, "nominal_atomic_percent": {"C": 9.0, "H": 18.0, "O": 9.0, "Si": 64.0}, "method": "One cell of this glass, which learned potentials quenched from the melt and DFT then relaxed. One cell's values scatter about the glass's. Springs hindered gas molecules from forming while it was hot, and O from bonding to C or H. The density is an input. So fast a quench leaves far more dangling bonds than a real film has, and the composition may really crystallise or unmix. VASP then calculated the cells in r²SCAN+rVV10 at one k-point, without spin. A cell counts as relaxed if no force is over 0.15 eV/Å. A learned potential proposes how the ions follow a strain or a field, and directions in which it slides are pinned. That can leave one cell's modulus a fifth too high. The moduli are Voigt's averages, an upper bound. Neighbours are counted within 0.4 Å of the sum of their covalent radii but not across four-membered rings, and their means are over the atoms other than hydrogen. The mean bond length averages each kind of bond's median, and leaves out bonds to hydrogen. The formation energy is from the elements' crystals and molecules, whose runs had their own cutoff and k-meshes, with no correction. The electrons' responses are plain r²SCAN's. The spectrum is of independent electrons on a finer mesh, with the empty bands raised by HSE06's shift. The index is at 633 nm, from ε∞ in a finite field, with that spectrum's dispersion. A defect's absorption can pull a cell's index below √ε∞.", "check_against_measurements": {"summary": "Against measurements on deposited films, at their measured densities, this method's mean error, and its root-mean-square error in a change, were: Young's modulus 15% high and 31% (9 cases, and 4 with no value); index 31% high and 76% (10 cases, and 7 with no value); dielectric constant κ 4% low and 23% (13 cases, and 1 with no value). Over amorphous materials of all sorts, they were 1% high and 2% for 50 bond lengths, and 1% high and 13% for 53 coordination numbers. The index did no better than predicting no change. No formation energy or thermal conductivity was compared.", "properties": {"Young's modulus": {"bar": "missed, with an error in a change of 31%, against a bar of 22% and 143% for predicting no change", "least_change_taken_as_resolved": "37%"}, "dielectric constant κ": {"bar": "missed, with an error in a change of 23%, against a bar of 15% and 40% for predicting no change", "least_change_taken_as_resolved": "27%"}, "mean bond length": {"bar": "missed, with an error in a change of 2.7% among films, against a bar of 2% and 22% for predicting no change", "least_change_taken_as_resolved": "4%"}, "mean coordination number": {"bar": "missed, with an error in a change of 13% (15% among films), against a bar of 10% and 69% for predicting no change", "least_change_taken_as_resolved": "17%"}}, "failed": {"refractive index": "an error in a change of 76%, against a bar of 3.5% and 18% for predicting no change"}}, "caution": "Some of these results are doubtful; see the notes after them.", "atoms_in_the_cell": {"C": 10, "H": 20, "O": 10, "Si": 71}, "density_g_per_cm3": 1.943, "youngs_modulus_gpa": 77.557, "mean_coordination": 3.692, "mean_bond_length_angstrom": 2.213, "formation_energy_ev_per_atom": -0.159, "pressure_gpa": -1.979, "bulk_modulus_gpa": 44.053, "shear_modulus_gpa": 32.139, "failures": [], "structure_from_the_learned_potential": {"cubic_cell_side_angstrom": 12.516, "positions_angstrom": {"C": [[8.905, 8.651, 6.758], [5.929, 4.699, 0.469], [3.124, 4.49, 11.962], [9.062, 8.031, 4.332], [8.092, 8.519, 5.434], [1.091, 4.77, 8.777], [6.567, 3.882, 1.605], [0.619, 8.477, 4.343], [1.577, 4.653, 11.735], [0.043, 5.202, 8.072]], "H": [[7.206, 4.518, 2.224], [12.117, 8.208, 4.64], [9.89, 8.737, 4.214], [11.137, 9.816, 7.522], [6.712, 8.27, 11.946], [9.375, 9.64, 6.792], [1.087, 4.229, 0.107], [5.754, 4.046, 12.126], [9.744, 7.951, 6.672], [5.803, 3.509, 2.295], [10.393, 3.977, 6.589], [3.231, 3.52, 12.478], [8.573, 7.936, 3.361], [0.14, 5.964, 7.299], [9.657, 4.437, 12.19], [6.636, 5.454, 0.117], [6.81, 6.384, 4.33], [11.551, 4.831, 8.237], [9.488, 7.055, 4.589], [1.169, 7.534, 4.278]], "O": [[9.433, 6.761, 0.58], [9.057, 2.503, 2.001], [10.224, 3.317, 4.234], [2.162, 2.403, 4.411], [10.639, 4.614, 1.937], [0.774, 0.334, 5.34], [12.378, 2.732, 5.732], [11.645, 2.1, 2.45], [2.085, 1.821, 6.992], [11.731, 5.864, 12.331]], "Si": [[8.366, 8.409, 8.611], [6.654, 7.268, 5.515], [5.072, 9.961, 3.958], [4.945, 2.819, 5.868], [9.662, 0.939, 6.757], [0.54, 9.167, 2.528], [4.044, 4.928, 6.698], [4.572, 9.881, 1.635], [0.306, 8.182, 9.988], [4.506, 8.433, 10.585], [8.185, 11.758, 3.244], [10.054, 11.663, 1.707], [1.114, 11.515, 2.465], [10.357, 5.408, 0.525], [3.668, 2.805, 3.806], [9.901, 11.134, 10.032], [9.659, 8.305, 12.428], [7.68, 4.971, 9.626], [3.12, 11.871, 1.332], [11.849, 0.793, 11.95], [11.012, 0.328, 8.687], [7.627, 2.344, 1.171], [6.189, 10.999, 0.411], [0.591, 11.809, 8.662], [1.223, 1.864, 5.613], [9.295, 3.249, 10.061], [0.391, 9.664, 11.878], [5.481, 0.485, 6.068], [11.183, 9.626, 1.111], [2.464, 0.665, 8.137], [0.682, 6.367, 11.772], [7.639, 9.453, 11.926], [4.502, 8.208, 5.353], [8.303, 2.191, 8.172], [5.934, 3.433, 9.471], [4.686, 10.869, 11.078], [0.987, 3.541, 10.204], [4.394, 0.825, 2.631], [6.59, 7.048, 9.425], [6.778, 1.281, 9.747], [10.747, 2.842, 5.707], [1.716, 11.634, 4.72], [3.646, 6.13, 4.747], [10.398, 3.138, 2.632], [9.684, 12.395, 12.002], [4.268, 11.624, 7.587], [5.852, 11.695, 9.313], [1.302, 9.581, 5.791], [11.471, 2.321, 10.178], [2.948, 12.432, 11.553], [2.745, 7.909, 9.072], [3.947, 7.901, 0.348], [3.849, 4.064, 10.221], [4.078, 12.004, 4.501], [3.324, 9.275, 7.092], [8.244, 1.694, 11.519], [10.35, 8.649, 10.125], [3.469, 4.963, 2.893], [4.188, 5.524, 0.711], [1.627, 8.108, 0.648], [2.822, 5.486, 8.637], [11.916, 0.595, 1.778], [6.201, 5.921, 7.357], [7.807, 12.387, 5.554], [7.306, 10.172, 4.773], [6.682, 3.636, 7.216], [6.592, 0.323, 1.882], [0.817, 11.759, 11.001], [2.773, 1.919, 10.12], [7.751, 10.347, 9.671], [0.076, 9.677, 7.815]]}}, "structure_relaxed_by_dft": {"cubic_cell_side_angstrom": 12.516, "positions_angstrom": {"C": [[9.001, 8.666, 6.653], [5.979, 4.777, 0.459], [3.17, 4.542, 11.949], [9.096, 8.129, 4.205], [8.135, 8.552, 5.352], [1.15, 4.789, 8.772], [6.616, 3.923, 1.58], [0.616, 8.462, 4.436], [1.609, 4.691, 11.732], [0.089, 5.191, 8.058]], "H": [[7.286, 4.544, 2.19], [12.13, 8.163, 4.776], [9.924, 8.845, 4.122], [11.232, 9.636, 7.667], [6.494, 8.269, 11.856], [9.509, 9.641, 6.656], [1.131, 4.257, 0.113], [5.839, 4.165, 12.072], [9.812, 7.928, 6.542], [5.85, 3.574, 2.289], [10.348, 3.933, 6.627], [3.285, 3.57, 12.473], [8.594, 8.088, 3.232], [0.156, 5.97, 7.295], [9.512, 4.444, 12.254], [6.675, 5.569, 0.152], [6.83, 6.514, 4.081], [11.613, 4.763, 8.199], [9.523, 7.135, 4.399], [1.179, 7.522, 4.324]], "O": [[9.45, 6.785, 0.63], [9.058, 2.467, 1.999], [10.203, 3.28, 4.258], [2.133, 2.415, 4.459], [10.608, 4.605, 1.953], [0.766, 0.321, 5.402], [12.366, 2.726, 5.79], [11.653, 2.114, 2.467], [2.075, 1.804, 7.048], [11.683, 5.746, 12.272]], "Si": [[8.461, 8.404, 8.496], [6.709, 7.267, 5.366], [5.047, 9.997, 3.93], [4.893, 2.796, 5.868], [9.687, 0.874, 6.772], [0.444, 9.154, 2.617], [4.066, 4.94, 6.666], [4.51, 9.927, 1.647], [0.062, 8.187, 10.086], [4.08, 8.776, 10.822], [8.125, 11.832, 3.273], [9.992, 11.686, 1.764], [1.053, 11.497, 2.542], [10.308, 5.391, 0.532], [3.628, 2.802, 3.814], [9.794, 11.104, 10.089], [9.548, 8.32, 12.449], [7.901, 4.756, 9.54], [3.024, 11.879, 1.376], [11.833, 0.758, 11.984], [11.004, 0.252, 8.73], [7.629, 2.35, 1.156], [6.145, 11.015, 0.419], [0.599, 11.76, 8.73], [1.209, 1.859, 5.668], [9.379, 3.101, 10.105], [0.326, 9.658, 11.955], [5.417, 0.484, 6.119], [11.094, 9.645, 1.161], [2.448, 0.644, 8.192], [0.629, 6.363, 11.801], [7.494, 9.4, 11.888], [4.558, 8.199, 5.269], [8.319, 2.168, 8.141], [5.983, 3.39, 9.378], [4.634, 11.085, 11.128], [1.02, 3.56, 10.204], [4.331, 0.835, 2.625], [6.957, 6.772, 9.177], [6.784, 1.234, 9.682], [10.728, 2.806, 5.741], [1.711, 11.617, 4.795], [3.611, 6.14, 4.73], [10.382, 3.13, 2.652], [9.665, 12.371, 12.044], [4.239, 11.599, 7.605], [5.83, 11.66, 9.291], [1.347, 9.545, 5.89], [11.551, 2.284, 10.218], [2.894, 0.044, 11.63], [3.178, 7.896, 8.972], [3.818, 7.934, 0.488], [3.942, 4.08, 10.221], [4.067, 12.029, 4.511], [3.468, 9.275, 7.038], [8.208, 1.624, 11.515], [10.253, 8.653, 10.157], [3.449, 4.956, 2.875], [4.222, 5.556, 0.715], [1.496, 8.096, 0.752], [2.904, 5.486, 8.63], [11.868, 0.59, 1.83], [6.306, 5.82, 7.13], [7.755, 12.388, 5.592], [7.289, 10.203, 4.75], [6.724, 3.574, 7.098], [6.53, 0.35, 1.866], [0.821, 11.733, 11.063], [2.803, 1.967, 10.134], [7.668, 10.261, 9.626], [0.177, 9.558, 7.969]]}}, "notes_on_the_results": {"known_limit": "A later test found that the cells of amorphous Si₆₄H₁₈C₉O₉ at 1.943 g/cm³ (a packing of 84) have partly unmixed. On average, Si is 94% of the atoms in a cell's richer half and 39% in the other, where a random mix would give about 71% and 57%. The means over the cells may therefore depend on their size, and needn't be a uniform film's. "}, "run_times": ["melt and quenches on learned NEPs in LAMMPS, and an anneal on PET-MAD-S 1.6, 6 runs (111 to 112 atoms): 4,369 to 4,517 s each on 4 vCPUs (AMD EPYC).", "r²SCAN+rVV10 relaxation in VASP, 6 runs (111 to 112 atoms): 564 to 1,742 s each on 16 vCPUs (AMD EPYC).", "r²SCAN response to a field in VASP, 3 runs (111 to 112 atoms): 2,505 to 5,975 s each on 16 vCPUs (AMD EPYC).", "r²SCAN response to a field in VASP (again, by damped steps, as the Born charges had missed their sum rule), 2 runs (111 to 112 atoms): 4,933 to 9,325 s each on 16 vCPUs (AMD EPYC).", "r²SCAN+rVV10 force constants in VASP, 3 runs (111 to 112 atoms): 605 to 1,086 s each on 16 vCPUs (AMD EPYC, Intel Xeon).", "r²SCAN+rVV10 elastic constants in VASP, 6 runs (111 to 112 atoms): 1,216 to 2,040 s each on 16 vCPUs (AMD EPYC, Intel Xeon).", "HSE06 levels in VASP, 4 runs (111 to 112 atoms): 92 to 200 s each on 16 vCPUs (AMD EPYC, Intel Xeon).", "r²SCAN optical spectrum in VASP, 4 runs (111 to 112 atoms): 712 to 1,446 s each on 16 vCPUs (AMD EPYC).", "r²SCAN response to a field in VASP, with no result: 129 s on 16 vCPUs (AMD EPYC)."]}